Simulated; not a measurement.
{"formula": "MnPd3", "space_group": "I4/mmm", "property": "shifts of the vibrations at Γ with pressure", "method": {"name": "harmonic modes at Γ, from force constants by displacements in r²SCAN, in cells with 2% less and more volume, with the shape and atoms relaxed, in the same magnetic order", "program": "The DFT code, with our own scripts for the modes and their slopes", "known_error": "In our only test on a metal, Sb, the slope was nearly twice the measured one, while in 14 insulators without moments, half of 62 measured slopes, all under 10 cm⁻¹ per GPa, were met within 0.4."}, "notes": ["A Grüneisen parameter is −d ln ν/d ln V, and a slope is that times the frequency over the bulk modulus, both at zero pressure and 0 K.", "In our tests, two codes' Grüneisen parameters differed by up to 0.15 for lines above 170 cm⁻¹, and mostly by up to 0.4 for those from 90 to 150, and none under 90 was compared. For a line near 90 cm⁻¹ that pressure softens fast, they were −5.9 and −4.4.", "The k-points can move a metal's low modes far: in our tests a denser mesh raised one by half in one metal, and made a large imaginary one real in another.", "The remaining notes are on the crystal's structure and ground state.", "r²SCAN can give a metal moments that are too large, or that the real one lacks, and can choose the wrong order."], "caution": "Some of these results are doubtful; see the notes after them.", "structure": {"cell": {"a": 3.897, "c": 15.654}, "sites": [["Mn", "4e", 0, 0, 0.1243], ["Pd", "4c", 0, 0.5, 0], ["Pd", "4d", 0, 0.5, 0.25], ["Pd", "4e", 0, 0, 0.3749]], "relaxed_in": "r²SCAN", "starting_structure": "a measured one from the Crystallography Open Database"}, "values": {"highest_mode_slope_cm-1_per_GPa": 3.4, "highest_mode_gruneisen_parameter": 2.51, "least_gruneisen_parameter_of_modes_from_50_cm-1": 2.3, "modes": [{"frequency_cm-1": 97, "symmetry": "Eu", "allowed_in": "infrared", "gruneisen_parameter": 2.4, "slope_cm-1_per_GPa": 1.4, "kinetic_energy_and_motion": "Pd 100%"}, {"frequency_cm-1": 113, "symmetry": "Eg", "allowed_in": "Raman", "gruneisen_parameter": 2.3, "slope_cm-1_per_GPa": 1.6, "kinetic_energy_and_motion": "Pd 78%, Mn 22%"}, {"frequency_cm-1": 131, "symmetry": "B1g", "allowed_in": "Raman", "gruneisen_parameter": 2.5, "slope_cm-1_per_GPa": 2.1, "kinetic_energy_and_motion": "Pd 100%"}, {"frequency_cm-1": 139, "symmetry": "B2u", "allowed_in": "neither Raman nor infrared", "gruneisen_parameter": 2.3, "slope_cm-1_per_GPa": 2.0, "kinetic_energy_and_motion": "Pd 100%"}, {"frequency_cm-1": 142, "symmetry": "Eu", "allowed_in": "infrared", "gruneisen_parameter": 2.4, "slope_cm-1_per_GPa": 2.1, "kinetic_energy_and_motion": "Pd 94%"}, {"frequency_cm-1": 145, "symmetry": "A2u", "allowed_in": "infrared", "gruneisen_parameter": 2.5, "slope_cm-1_per_GPa": 2.2, "kinetic_energy_and_motion": "Pd 100%"}, {"frequency_cm-1": 163, "symmetry": "A2u", "allowed_in": "infrared", "gruneisen_parameter": 2.4, "slope_cm-1_per_GPa": 2.4, "kinetic_energy_and_motion": "Mn 67%, Pd 33%"}, {"frequency_cm-1": 164, "symmetry": "Eg", "allowed_in": "Raman", "gruneisen_parameter": 2.3, "slope_cm-1_per_GPa": 2.4, "kinetic_energy_and_motion": "Pd 51%, Mn 49%"}, {"frequency_cm-1": 164, "symmetry": "A1g", "allowed_in": "Raman", "gruneisen_parameter": 2.4, "slope_cm-1_per_GPa": 2.4, "kinetic_energy_and_motion": "Pd 78%, Mn 22%"}, {"frequency_cm-1": 167, "symmetry": "Eu", "allowed_in": "infrared", "gruneisen_parameter": 2.4, "slope_cm-1_per_GPa": 2.4, "kinetic_energy_and_motion": "Mn 62%, Pd 38%"}, {"frequency_cm-1": 183, "symmetry": "A1g", "allowed_in": "Raman", "gruneisen_parameter": 2.51, "slope_cm-1_per_GPa": 2.8, "kinetic_energy_and_motion": "Mn 78%, Pd 22%"}, {"frequency_cm-1": 204, "symmetry": "Eg", "allowed_in": "Raman", "gruneisen_parameter": 2.53, "slope_cm-1_per_GPa": 3.2, "kinetic_energy_and_motion": "Pd 72%, Mn 28%"}, {"frequency_cm-1": 210, "symmetry": "Eu", "allowed_in": "infrared", "gruneisen_parameter": 2.43, "slope_cm-1_per_GPa": 3.2, "kinetic_energy_and_motion": "Pd 82%, Mn 18%"}, {"frequency_cm-1": 217, "symmetry": "A2u", "allowed_in": "infrared", "gruneisen_parameter": 2.51, "slope_cm-1_per_GPa": 3.4, "kinetic_energy_and_motion": "Pd 82%, Mn 18%"}], "bulk_modulus_GPa": 162, "percent_change_of_axes_for_1_percent_of_volume": {"a": 0.32, "c": 0.36}}, "ground_state": {"method": "r²SCAN", "program": "dft", "energy_above_hull_meV_per_atom": 0, "magnetic_order": "antiferromagnetic"}, "notes_on_the_results": {"notes": ["If it's really a metal, free electrons largely hide the infrared lines.", "A separate calculation of its harmonic spectrum, by frozen waves, found no imaginary mode at its own wavevectors."]}, "run_times": {"this_property": ["r²SCAN relaxation in a fixed cell, 7 runs (16 atoms, 392 k-points, spin-polarised): from 24 s (1 step) to 36 s (3 steps) on 16 vCPUs (AMD EPYC), summing to 3.6 min.", "r²SCAN finite-difference Γ-point phonons with their ground state, 3 runs (16 atoms, 392 k-points, spin-polarised): 21 to 28 min each on 16 vCPUs, summing to 74 min.", "Together these used 21 vCPU-hours."]}}